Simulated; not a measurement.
{"formula": "Ba3Fe2AlO9", "space_group": "P-3m1", "property": "relaxed structure and formation energy", "method": {"name": "r²SCAN+U (U = 2.5 eV on Fe)", "program": "dft", "known_error": "On oxides and halides with a U in our tests, it missed measured formation enthalpies by 0.03 eV per atom and volumes by 1% on average. Its competing phases and elements may have used any of our builds. Put on one zero, their energies agreed within 0.13 meV per atom in nine of ten, but about one magnetic run in fifty ended in another state."}, "notes": ["A learned potential took the relaxation's first steps, and DFT finished it. No distortion of lower symmetry was looked for, except any that an order of spins or orbitals brings, so the crystal may be unstable against one.", "The hull is built from a list of measured and predicted phases of these elements, in the same method. Most of those were relaxed by a learned potential and then loosely by DFT, which in a few left the potential's cell as it was.", "The energies of the metals with a U, and of O₂, F₂ and Cl₂, each have a shift that is fitted to measured formation enthalpies.", "The states at the Fermi level are averaged over about 0.1 eV.", "A label such as Ba1 counts that element's sites, in the structure's order.", "The formation energy is relative to bcc Ba, Fe's fitted energy, fcc Al and O₂'s fitted energy.", "Our list of phases has no other structure of this formula, so none was compared.", "r²SCAN+U can choose the wrong magnetic order, or give one to a crystal that really has none."], "caution": "Some of these results are doubtful; see the notes after them.", "values": {"formation_energy_eV_per_atom": -2.368, "energy_above_hull_meV_per_atom": 118, "band_gap_eV": 0.0, "states_at_fermi_level_per_eV_per_atom": 0.4, "unenhanced_sommerfeld_coefficient_mJ_per_K2_per_mol_of_atoms": 0.95, "density_g_per_cm3": 6.24, "volume_Å3_per_atom": 12.32, "magnetic_order": "ferromagnetic", "kind_of_order_is_decided_in_this_method": true, "net_moment_μB_per_formula_unit": 8.89, "dimensions_of_bonding": 3, "is_polar": false, "nearest_neighbours_Å": {"Al–O": 1.96, "Fe–O": 1.97, "Ba–O": 2.79}, "neighbours": {"Ba1": "12 O at 2.79 Å [BaO₁₂ cuboctahedron]", "Ba2": "12 O at 2.79 Å [BaO₁₂ cuboctahedron]", "Fe": "6 O (3 at 1.97 and 3 at 2.00 Å) [FeO₆ octahedron]", "Al": "6 O at 1.96 Å [AlO₆ octahedron]", "O1": "2 Fe at 2.00 Å (180° apart) and 4 Ba at 2.79 Å", "O2": "1 Al at 1.96 Å, 1 Fe at 1.97 Å (Al–O–Fe 179°) and 4 Ba at 2.79 Å"}, "shortest_distances_of_other_pairs_Å": {"Ba–Fe": 3.38, "Ba–Al": 3.42, "Fe–Al": 3.92, "Ba–Ba": 3.95}, "lowest_mixture_of_other_formulas": [{"formula": "BaFeO3", "space_group": "R3m", "share_of_atoms": 0.667, "formation_energy_eV_per_atom": -2.208}, {"formula": "BaAl2O4", "space_group": "P6_3", "share_of_atoms": 0.233, "formation_energy_eV_per_atom": -3.411, "structure_is_from": "the Materials Project"}, {"formula": "BaO2", "space_group": "I4/mmm", "share_of_atoms": 0.1, "formation_energy_eV_per_atom": -2.186, "structure_is_from": "the Materials Project"}], "energy_above_that_mixture_meV_per_atom": 118}, "structure": {"cell": {"a": 5.586, "c": 6.836}, "sites": [["Ba", "1a", 0, 0, 0], ["Ba", "2d", "1/3", "2/3", 0.3325], ["Fe", "2d", "1/3", "2/3", 0.8269], ["Al", "1b", 0, 0, 0.5], ["O", "3e", 0.5, 0, 0], ["O", "6i", 0.1653, 0.8347, 0.6648]], "relaxed_in": "r²SCAN+U (U = 2.5 eV on Fe)", "before_relaxation": {"source": "a calculated one from the Alexandria database", "space_group": "P-3m1", "cell": {"a": 5.678, "c": 6.976}, "sites": [["Ba", "1a", 0, 0, 0], ["Ba", "2d", "1/3", "2/3", 0.3322], ["Fe", "2d", "1/3", "2/3", 0.8281], ["Al", "1b", 0, 0, 0.5], ["O", "3e", 0.5, 0, 0], ["O", "6i", 0.1633, 0.8367, 0.662]]}}, "notes_on_the_results": {"notes": ["Through its 12 O, Ba1 shares faces with 6 Ba, 6 Fe and 2 Al, and corners with 12 Ba. Through its 12 O, Ba2 shares faces with 6 Ba, 5 Fe and 3 Al, and corners with 12 Ba. Through its 6 O, Fe shares faces with 8 Ba, and corners with 3 Fe (Fe–O–Fe 180°) and 3 Al. Through its 6 O, Al shares faces with 8 Ba, and corners with 6 Fe.", "Occupations of the d shells' natural orbitals, out of 1 for each spin, with U = 2.5 eV on Fe: Fe, majority 1.00 × 3, 0.89 × 2 and minority 0.28 × 2, 0.17 × 3.", "The electrons with a U may settle in several states, and this is the lowest that a search found in this cell.", "The crystal comes out as a metal with its U, which suits insulators: a U favours moments, and an order of charges or orbitals that would open a gap can be missed."]}, "run_times": {"relaxation_and_ground_state": ["The learned potential PET-OMat, first guess at the structure, which DFT may not use (15 atoms): 9 s on 4 vCPUs (Intel Xeon).", "r²SCAN+U single point, 13 runs (15 atoms): from 15 s (36 k-points, spin-polarised, light settings) to 47 s (144 k-points, spin-polarised, light settings) on 4 vCPUs (Intel Xeon), summing to 6.4 min.", "r²SCAN+U single point, 14 runs (spin-polarised): from 7 s (15 atoms, 135 k-points, light settings) to 1.8 min (60 atoms, 96 k-points, light settings) on 16 vCPUs, summing to 5.5 min.", "r²SCAN+U search for the lowest filling of the orbitals, 2 runs (15 atoms, 18 k-points, spin-polarised, light settings): 20 s each on 4 vCPUs (Intel Xeon).", "r²SCAN+U relaxation, 2 runs (spin-polarised): 15 s (30 atoms, 144 k-points, 5 steps) and 18 s (15 atoms, 288 k-points, 6 steps) on 16 vCPUs (AMD EPYC).", "r²SCAN+U single point with band energies, 2 runs (15 atoms, 486 k-points, spin-polarised): 25 s (bands at 7 k-points) and 40 s (bands at 131 k-points) on 16 vCPUs (Intel Xeon).", "Together these used 2.4 vCPU-hours."]}}